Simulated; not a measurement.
{"formula": "CsRb2Ge2Cl7", "space_group": "C2/m", "property": "spin–orbit splittings at the band edges", "method": {"name": "r²SCAN with spin–orbit coupling", "program": "dft", "known_error": "In our tests on 11 semiconductors with no atom heavier than tellurium, r²SCAN's split-off energies were typically 5% under the measured ones (in Carrier and Wei, arXiv:cond-mat/0403409), while its gaps are usually too narrow, and its spin splittings have had only one test against measurement (Sakano et al., arXiv:1205.3005)."}, "notes": ["The bands, and so the gap, were made self-consistent with spin–orbit coupling, with no atom moved.", "The crystal has an inversion, which with time reversal keeps every level twofold, so no band's spins are split.", "Coordinates of k are in the reciprocal axes of the conventional cell.", "The remaining notes are on the crystal's structure and ground state.", "The gap of a halide in r²SCAN+rVV10 is typically 25 to 35% too narrow, by our tests."], "structure": {"cell": {"a": 7.433, "b": 7.479, "c": 13.869, "beta": 105.89}, "sites": [["Cs", "2a", 0, 0, 0], ["Rb", "4i", 0.1854, 0, 0.3624], ["Ge", "4i", 0.4035, 0, 0.7964], ["Cl", "2b", 0, 0.5, 0], ["Cl", "4i", 0.3044, 0, 0.6032], ["Cl", "8j", 0.1283, 0.267, 0.8005]], "relaxed_in": "r²SCAN+rVV10", "starting_structure": "a calculated one from the Alexandria database"}, "values": {"r²SCAN_gap_without_the_coupling_eV": 1.95, "r²SCAN_gap_with_the_coupling_eV": 1.9, "valence_top_at": "zone-boundary point k = (0, 1, 0)", "conduction_bottom_at": "zone-boundary point k = (1, 0, −0.5)", "valence_spin_splitting_meV": 0, "valence_spin_splitting_coefficient_α_eV_Å": 0, "conduction_spin_splitting_meV": 0, "conduction_spin_splitting_coefficient_α_eV_Å": 0}, "ground_state": {"method": "r²SCAN+rVV10", "program": "dft", "energy_above_hull_meV_per_atom": 22, "magnetic_order": "none"}, "notes_on_the_results": {"notes": ["Without the coupling, neither edge is a threefold level that lies clear of the other bands, so no split-off energy is given."]}, "run_times": {"this_property": ["r²SCAN single point, 2 runs (12 atoms): 10 s (24 k-points) and 20 s (120 k-points) on 4 vCPUs (Intel Xeon).", "r²SCAN single point with band energies (12 atoms, 24 k-points, bands at 78 k-points): 11 s on 16 vCPUs (Intel Xeon).", "r²SCAN single point with band energies, 2 runs (12 atoms, 24 k-points): 13 s (bands at 15 k-points) and 17 s (bands at 23 k-points) on 4 vCPUs (Intel Xeon).", "r²SCAN+SOC single point with band energies (12 atoms, 24 k-points, with a search for the band edges over many further k-points): 16 s on 16 vCPUs (Intel Xeon).", "Together these used 11 vCPU-minutes."]}}